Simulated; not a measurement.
{"formula": "Ba6In2Sn", "space_group": "Immm", "property": "magnetic ground state among collinear orders", "method": {"name": "r²SCAN", "program": "dft", "known_error": "On metals with no moment on V to Ni or in an f shell in our tests, it told rightly whether a magnet has a net moment or is an antiferromagnet in 4 of 7, gave moments to 7 of 18 that have no magnetic order, and made weak magnets' moments several times too large. Its competing phases and elements may have used any of our builds. Put on one zero, their energies agreed within 0.13 meV per atom in nine of ten, but about one magnetic run in fifty ended in another state."}, "notes": ["The moments are spins alone, and a site's is that within a sphere whose radius is about 0.4 of its atom's shortest bond.", "A label such as Ba1 counts that element's sites, in the structure's order.", "The values with spin–orbit coupling rest on a further run, with no atom moved and the spins started along c. All the others leave it out.", "The polarisation is averaged over about 0.1 eV."], "caution": "Some of these results are doubtful; see the notes after them.", "values": {"magnetic_order": "ferromagnetic", "kind_of_order_is_decided_in_this_method": false, "net_moment_μB_per_formula_unit": 0.47, "magnetisation_T": 0.013, "site_moments_μB": {"Ba1": 0.06, "In1": -0.13, "In2": -0.09}, "spin_polarisation_at_fermi_level_percent": 41, "with_spin_orbit": {"net_spin_moment_μB_per_formula_unit": 0.48}, "without_it_on_the_same_k_points": {"net_spin_moment_μB_per_formula_unit": 0.42}, "list_of_orders": [{"order": "parallel spins", "energy_meV_per_magnetic_atom": 0}, {"order": "parallel spins with another filling of the orbitals", "energy_meV_per_magnetic_atom": 12.8}, {"order": "no moments", "energy_meV_per_magnetic_atom": 66}]}, "structure": {"cell": {"a": 11.332, "b": 11.824, "c": 12.667}, "sites": [["Ba", "8l", 0, 0.3128, 0.2503], ["Ba", "8m", 0.1915, 0, 0.1585], ["Ba", "8n", 0.2721, 0.3263, 0], ["In", "4g", 0, 0.171, 0], ["In", "4i", 0, 0, 0.3822], ["Sn", "2b", 0, 0.5, 0.5], ["Sn", "2d", 0.5, 0, 0.5]], "relaxed_in": "r²SCAN", "starting_structure": "a calculated one from the Alexandria database"}, "ground_state": {"method": "r²SCAN", "program": "dft", "energy_above_hull_meV_per_atom": 87}, "notes_on_the_results": {"notes": ["A rougher run with slight opposed spins ended close enough in energy to parallel spins that those may not be the lowest, so the kind of order isn't decided.", "By their coarse meshes of k-points, the list's energies can be several meV off.", "DFT often gives a metal weak moments that the real one lacks, so this one's may not be real.", "This is the lowest state found from seven collinear starts. The list's distances and energies, per In, are from rougher runs with fewer k-points, on the structure relaxed from parallel spins. With the two compared states relaxed and with the full k-points, the best other state lies 59 meV per In higher. One rougher run, whose opposed spins are slight within the atomic spheres, ended 5.7 meV per In above parallel spins, and isn't counted among the other states. So parallel spins may lead by less or not at all."]}}